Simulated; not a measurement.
{"formula": "TlAuSe6", "space_group": "P-1", "property": "point defect", "of": {"defect": "Se vacancy", "site_is_one_of": [["Se", "2i", 0.1835, 0.6359, 0.6415], ["Se", "2i", 0.2963, 0.5189, 0.2967], ["Se", "2i", 0.4371, 0.1999, -0.1013]]}, "method": {"name": "r²SCAN+rVV10 supercell at one k-point, searched from several starting structures in PBEsol, corrected for its size, and set against HSE06's band edges", "program": "VASP 6.6.1, with our DFT code for the band edges and the permittivity, and pydefect 0.10.1 for the correction", "known_error": "Seven anion vacancies' levels were 0.6 eV from measured ones on average; formation energies were 0.5 eV off for Schottky and Frenkel pairs, nearly all in halides, and a like calculation of neutral oxygen vacancies was 0.8 eV off."}, "notes": ["Charges from +2 to −2 were calculated, in a supercell of 48 atoms whose images lie 11.3 Å apart. There, at one mean-value k-point, away from Γ, VASP relaxed eleven defect structures with PBEsol, and then, with r²SCAN+rVV10, the best at each charge that the defect held. A relaxation stops, often at its first step in the second functional, once it is predicted to gain under 4 meV more in the first or 8 meV in the second, and that gain is counted. One that runs out of steps may have up to 50 meV left. The size correction (after Kumagai and Oba) uses a static permittivity taken as 12 to 32 by axis. In our DFT code's perturbation theory with r²SCAN a polar vibration is too near zero in frequency to fix the permittivity, and that vibration is taken as real and very soft.", "The remaining notes are on the crystal's structure and ground state.", "Without spin–orbit coupling, a narrow gap in r²SCAN+rVV10 of a compound of Sb, Te, Hg or Tl can be too wide as well as too narrow."], "caution": "Some of these results are doubtful; see the notes after them.", "structure": {"cell": {"a": 7.78, "b": 5.314, "c": 6.089, "alpha": 68.89, "beta": 76.44, "gamma": 90.37}, "sites": [["Tl", "1a", 0, 0, 0], ["Au", "1b", 0, 0, 0.5], ["Se", "2i", 0.1835, 0.6359, 0.6415], ["Se", "2i", 0.2963, 0.5189, 0.2967], ["Se", "2i", 0.4371, 0.1999, -0.1013]], "relaxed_in": "r²SCAN+rVV10", "starting_structure": "a calculated one from the Alexandria database"}, "values": {"stable_charges": null, "transition_levels": null, "formation_energy_with_fermi_level_at_valence_band_top_eV": null, "formation_energy_with_fermi_level_in_mid_gap_eV": null}, "ground_state": {"method": "r²SCAN+rVV10", "program": "our DFT code", "energy_above_hull_meV_per_atom": 82, "magnetic_order": "none"}, "notes_on_the_results": {"notes": ["The band edges are HSE06's, by our DFT code, 0.9 eV apart. Aligned by the mean electrostatic potential, HSE06's valence-band top lies 0.23 eV below r²SCAN+rVV10's, and its conduction-band bottom 0.19 eV above r²SCAN+rVV10's, whose gap is 0.53 eV with the supercell's settings. These values leave out spin–orbit coupling, which narrows the ground state's gap by 0.09 eV. Unless it is said below, a deep level stays put while those edges move, so its depth changes by that edge's shift.", "The defect's levels aren't settled, since at a charge of +2, 0 and −2 the whole cell rearranged. Started from the same rearrangement, the perfect supercell falls by 0.82 eV in PBEsol, so at the search's rough settings the crystal itself isn't stable.", "These further numbers aren't settled. States at a charge of +2, 0 and −2 aren't counted, since the whole cell rearranged. If they are counted, then by r²SCAN+rVV10's own states, at +2, 0 and −2, (+2/0) lies 0.25 eV above the valence-band top, and (0/−2) lies 0.18 eV below the conduction-band bottom. A rearranged cell's energy may include the 0.82 eV that the perfect supercell gains too. The formation energy in mid-gap is then −0.16 eV, under the conditions of growth that favour the defect most.", "The remaining notes are on the crystal's structure and ground state.", "The crystal's relaxation moved far from the starting structure.", "The crystal's strongest bonds, judged by their lengths, formed layers before its relaxation, and now form a three-dimensional network."]}, "run_times": {"this_property": ["Our DFT code, r²SCAN single point (8 atoms, 48 k-points): 12 s on 4 vCPUs (Intel Xeon).", "Our DFT code, r²SCAN single point (8 atoms, 192 k-points): 13 s on 16 vCPUs (Intel Xeon).", "Our DFT code, r²SCAN single point with band energies (8 atoms, 100 k-points, bands at 304 k-points): 16 s on 16 vCPUs (Intel Xeon).", "Our DFT code, r²SCAN single point with band energies, 2 runs (8 atoms): 23 s (90 k-points, bands at 4 k-points) and 29 s (100 k-points, bands at 29 k-points) on 4 vCPUs (Intel Xeon).", "Our DFT code, HSE06 single point with band energies (8 atoms, 75 k-points, bands at 5 k-points): 4.5 min on 16 vCPUs (Intel Xeon).", "Our DFT code, r²SCAN DFPT Γ-point phonons, permittivity and Born charges with their ground state (8 atoms, 100 k-points, 630-point k-mesh for the density and further k-points of its own for the field's response): 8.4 min on 16 vCPUs (Intel Xeon).", "Our DFT code, r²SCAN DFPT Γ-point phonons with their ground state (8 atoms, 420 k-points): 3.1 min on 16 vCPUs (Intel Xeon).", "pydefect, finite-size charge corrections, 8 runs: 2 to 3 s each on 4 vCPUs, summing to 22 s.", "Its runs, timed or not, include those on the perfect crystal, and any on an element, but not those behind its hull of competing phases."]}}